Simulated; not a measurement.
{"formula": "YTiS3", "space_group": "Pnma", "property": "magnetic ground state among collinear orders", "method": {"name": "r²SCAN", "program": "dft", "known_error": "On metals with no moment on V to Ni or in an f shell in our tests, it told rightly whether a magnet has a net moment or is an antiferromagnet in 4 of 7, gave moments to 7 of 18 that have no magnetic order, and made weak magnets' moments several times too large. Its competing phases and elements may have used any of our builds. Put on one zero, their energies agreed within 0.13 meV per atom in nine of ten, but about one magnetic run in fifty ended in another state."}, "notes": ["The moments are spins alone, and a site's is that within a sphere whose radius is about 0.4 of its atom's shortest bond.", "The polarisation is averaged over about 0.1 eV.", "Without a U, r²SCAN can turn an insulating sulfide or selenide with moments into a metal, as r²SCAN did GaV₄S₈ in our tests, though most such metals had no gap in HSE06 either.", "r²SCAN can give a metal moments that are too large, or that the real one lacks, and can choose the wrong order."], "caution": "Some of these results are doubtful; see the notes after them.", "structure": {"cell": {"a": 6.927, "b": 9.194, "c": 6.226}, "sites": [["Y", "4c", 0.1026, 0.25, 0.4532], ["Ti", "4a", 0, 0, 0], ["S", "4c", 0.4614, 0.25, 0.6369], ["S", "8d", 0.1863, 0.5625, 0.6747]], "relaxed_in": "r²SCAN", "starting_structure": "a calculated one from the Alexandria database"}, "values": {"magnetic_order": "ferromagnetic", "kind_of_order_is_decided_in_this_method": true, "net_moment_μB_per_formula_unit": 1.0, "magnetisation_T": 0.12, "site_moments_μB": {"Ti": 0.75}, "spin_polarisation_at_fermi_level_percent": 100, "whole_band_gap_of_the_insulating_spin_eV": 1.75, "list_of_orders": [{"order": "parallel spins", "energy_meV_per_magnetic_atom": 0}, {"order": "spins opposed in half of the Ti–Ti pairs at 4.60 Å, none at 4.66 Å and none at 6.23 Å", "energy_meV_per_magnetic_atom": 6.5}, {"order": "spins opposed in all of the Ti–Ti pairs at 4.60 Å, none at 4.66 Å and none at 6.23 Å", "energy_meV_per_magnetic_atom": 12.0}, {"order": "spins opposed in none of the Ti–Ti pairs at 4.60 Å, 1/4 at 4.66 Å and half at 6.23 Å", "energy_meV_per_magnetic_atom": 12.7}]}, "ground_state": {"method": "r²SCAN", "program": "dft", "energy_above_hull_meV_per_atom": 43}, "notes_on_the_results": {"notes": ["By their coarse meshes of k-points, the list's energies can be several meV off.", "This is the lowest state found from 18 collinear starts. The list's distances and energies, per Ti, are from rougher runs with fewer k-points, on the structure relaxed from parallel spins. With the two compared states relaxed and with the full k-points, the best other state of short period (spins opposed in all of the pairs at 4.60 Å, none at 4.66 Å and none at 6.23 Å) lies 10.0 meV per Ti higher. An order that turns over less often, as with two layers up and two down, or unevenly, as with one spin in four, lies closer to parallel spins, at +5.7 meV per Ti with the full k-points, but isn't counted as the best other state. The list leaves out further states, from +19.9 up.", "It is a half-metal, with its gap in the minority spin."]}}